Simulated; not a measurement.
{"formula": "Ca3BiI3", "space_group": "Pm-3m", "property": "relaxed structure and formation energy", "method": {"name": "r²SCAN+rVV10", "program": "dft"}, "notes": ["A learned potential took the relaxation's first steps, and DFT finished it. No distortion of lower symmetry was looked for, except any that an order of spins or orbitals brings, so the crystal may be unstable against one.", "The values with spin–orbit coupling rest on a further run, with no atom moved. All the others leave it out. In our tests on four compounds of Pb, formation energies lay 0.12 eV per atom below measured enthalpies on average without the coupling, and 0.03 below with it.", "The hull is built from a list of measured and predicted phases of these elements, in the same method. Most of those were relaxed by a learned potential and then loosely by DFT, which in a few left the potential's cell as it was.", "Without spin–orbit coupling, which lowers free atoms of Tl, Pb, Bi and Po, the cohesive energy is too high.", "The formation energy is relative to fcc Ca, rhombohedral Bi and solid I₂.", "Without spin–orbit coupling, the gap in r²SCAN+rVV10 of a compound of Pb, Bi or Po can be far wider than the real one, as it is in PbTe and Bi₂Te₃.", "With spin–orbit coupling a gap in r²SCAN+rVV10 is usually too narrow, so it needn't be nearer the real one than the gap without."], "structure": {"cell": {"a": 6.365}, "sites": [["Ca", "3c", 0, 0.5, 0.5], ["Bi", "1b", 0.5, 0.5, 0.5], ["I", "3d", 0.5, 0, 0]], "relaxed_in": "r²SCAN+rVV10", "before_relaxation": {"source": "a calculated one, made by putting other elements into a structure from the Materials Project or the Crystallography Open Database and relaxing it with the learned potential PET-OMat", "space_group": "Pm-3m", "cell": {"a": 6.443}, "sites": [["Ca", "3c", 0, 0.5, 0.5], ["Bi", "1b", 0.5, 0.5, 0.5], ["I", "3d", 0.5, 0, 0]]}}, "values": {"formation_energy_eV_per_atom": -1.586, "energy_above_hull_meV_per_atom": 10, "cohesive_energy_eV_per_atom": 3.52, "band_gap_eV": 1.57, "gap_is_direct": true, "least_direct_gap_eV": 1.57, "density_g_per_cm3": 4.57, "volume_Å3_per_atom": 36.84, "magnetic_order": "none", "formation_energy_with_spin_orbit_eV_per_atom": -1.564, "band_gap_with_spin_orbit_eV": 1.08, "least_direct_gap_with_spin_orbit_eV": 1.08, "dimensions_of_bonding": 3, "is_polar": false, "nearest_neighbours_Å": {"Ca–Bi": 3.18, "Ca–I": 3.18}, "neighbours": {"Ca": "2 Bi at 3.18 Å and 4 I at 3.18 Å", "Bi": "6 Ca at 3.18 Å [octahedron]", "I": "4 Ca at 3.18 Å"}, "lowest_mixture_of_other_formulas": [{"formula": "Ca4BiI5", "space_group": "C2/m", "share_of_atoms": 0.833, "formation_energy_eV_per_atom": -1.665, "structure_is_from": "Alexandria"}, {"formula": "Ca8Bi5I", "space_group": "I-4", "share_of_atoms": 0.167, "formation_energy_eV_per_atom": -1.169, "structure_is_from": "Alexandria"}], "energy_above_that_mixture_meV_per_atom": -3}, "notes_on_the_results": {"notes": ["Through its 4 I, Ca shares corners with 12 Ca (Ca–I–Ca 90 to 180°). That count leaves out Bi.", "The crystal lies 10 meV per atom above another structure of this formula, one built by analogy with a form of Ca₃PI₃, in space group I4_132. That structure has a formation energy of −1.596 eV per atom and 36.9 Å³ per atom, and is listed with 28 atoms in its primitive cell. On its own mesh of k-points, that structure's gap is 1.8 eV in r²SCAN+rVV10.", "No moments survive from a start with parallel spins.", "The band gap is direct, at Γ."], "on_the_method": {"known_error": "On compounds with a large volume per atom in our tests, it missed measured formation enthalpies by 0.06 eV per atom and volumes by 1.7% on average. Its competing phases and elements may have used any of our builds. Put on one zero, their energies agreed within 0.13 meV per atom in nine of ten, but about one magnetic run in fifty ended in another state."}}, "run_times": {"relaxation_and_ground_state": ["r²SCAN+rVV10 single point, 2 runs (7 atoms): 7 s (3×3×3 k-mesh) and 9 s (32 k-points, spin-polarised) on 4 vCPUs (Intel Xeon).", "r²SCAN+rVV10 relaxation, 2 runs (7 atoms): 11 s (128 k-points, 3 steps) and 12 s (32 k-points, 4 steps) on 4 vCPUs (Intel Xeon).", "r²SCAN+rVV10 single point with band energies, 2 runs (7 atoms, 32 k-points): 9 s (bands at 2 k-points) and 12 s (bands at 19 k-points) on 4 vCPUs (Intel Xeon).", "r²SCAN+rVV10+SOC single point with band energies (7 atoms, 3×3×3 k-mesh, bands at 6 k-points): 16 s on 4 vCPUs (Intel Xeon).", "r²SCAN+rVV10+SOC single point with band energies (7 atoms, 3×3×3 k-mesh, with a search for the band edges over many further k-points): 4 s on 16 vCPUs (AMD EPYC).", "Together these used 6.1 vCPU-minutes."]}}